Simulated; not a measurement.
{"formula": "Tl2CrUSe4", "space_group": "P2/m", "property": "magnetic ground state among collinear orders", "method": {"name": "r²SCAN+rVV10", "program": "dft", "known_error": "On compounds of Ce, Yb and the actinides in our tests, it told rightly whether a magnet has a net moment or is an antiferromagnet in 29 of 41, and gave moments to 30 of 43 that have no magnetic order. Its competing phases and elements may have used any of our builds. Put on one zero, their energies agreed within 0.13 meV per atom in nine of ten, but about one magnetic run in fifty ended in another state."}, "notes": ["The moments are spins alone, and a site's is that within a sphere whose radius is about 0.4 of its atom's shortest bond.", "A label such as Se1 counts that element's sites, in the structure's order.", "The values with spin–orbit coupling rest on a further run, with no atom moved and the spins started along c. All the others leave it out. A small change in an actinide's spin doesn't show that the coupling matters little.", "The polarisation is averaged over about 0.1 eV.", "Moments that are too large can reverse the polarisation's sign, as they do in iron.", "A partly filled 5f shell has several states in r²SCAN, and a calculation can end in one that is up to 0.1 eV per atom above the lowest, with another gap and another ranking of the magnetic orders.", "The moments on uranium are the spins alone, without the orbital moment, which opposes the spin and is usually as large or larger. The real moments on uranium, and their order, may be quite different, or they may vanish.", "In our tests, without rVV10, r²SCAN made most magnetic metals' net moments too large, a few by over half. A weak moment can be several times too large, and even a large one may not be real.", "Without a U, r²SCAN+rVV10 can turn an insulating sulfide or selenide with moments into a metal, as r²SCAN did GaV₄S₈ in our tests, though most such metals had no gap in HSE06 either."], "caution": "Some of these results are doubtful; see the notes after them.", "values": {"magnetic_order": "ferromagnetic", "kind_of_order_is_decided_in_this_method": true, "net_moment_μB_per_formula_unit": 5.98, "magnetisation_T": 0.33, "site_moments_μB": {"Cr": 3.35, "U": 2.28, "Se1": -0.08, "Se2": -0.11}, "spin_polarisation_at_fermi_level_percent": 87, "with_spin_orbit": {"sizes_of_spin_moments_μB": {"Cr": 3.35, "U": 2.09}, "net_spin_moment_μB_per_formula_unit": 5.81}, "without_it_on_the_same_k_points": {"sizes_of_spin_moments_μB": {"Cr": 3.34, "U": 2.28}, "net_spin_moment_μB_per_formula_unit": 5.98}, "list_of_orders": [{"order": "parallel spins", "energy_meV_per_magnetic_atom": 0}, {"order": "spins opposed in none of the Cr–U pairs at 3.93 Å, none of the Cr–Cr pairs at 4.02 Å and half at 7.87 Å", "energy_meV_per_magnetic_atom": 4.1}, {"order": "spins opposed in none of the Cr–U pairs at 3.93 Å, none of the Cr–Cr pairs at 4.02 Å and all at 7.87 Å", "energy_meV_per_magnetic_atom": 9.8}, {"order": "Cr opposed to U (spins opposed in all of the Cr–U pairs at 3.93 Å, none of the Cr–Cr pairs at 4.02 Å and none at 7.87 Å)", "energy_meV_per_magnetic_atom": 84}]}, "structure": {"cell": {"a": 6.754, "b": 4.017, "c": 7.865, "beta": 91.62}, "sites": [["Tl", "1a", 0, 0, 0], ["Tl", "1e", 0.5, 0.5, 0], ["Cr", "1c", 0, 0, 0.5], ["U", "1h", 0.5, 0.5, 0.5], ["Se", "2m", 0.3195, 0, 0.7022], ["Se", "2n", 0.1373, 0.5, 0.3108]], "relaxed_in": "r²SCAN+rVV10", "starting_structure": "a calculated one from the Alexandria database"}, "ground_state": {"method": "r²SCAN+rVV10", "program": "dft", "energy_above_hull_meV_per_atom": 60}, "notes_on_the_results": {"notes": ["By their coarse meshes of k-points, the list's energies can be several meV off.", "This is the lowest state found from 11 collinear starts. The list's distances and energies, per Cr or U atom, are from rougher runs with fewer k-points, on the structure relaxed from parallel spins. With the two compared states relaxed and with the full k-points, the best other state of short period (spins opposed in none of the Cr–U pairs at 3.93 Å, none of Cr–Cr at 4.02 Å and all at 7.87 Å) lies 11.7 meV per Cr or U atom higher. An order that turns over less often, as with two layers up and two down, or unevenly, as with one spin in four, lies closer to parallel spins, at +5.1 meV per Cr or U atom with the full k-points, but isn't counted as the best other state. The list leaves out further states, from +50 up.", "It isn't a half-metal: the minority spin has a gap of 0.69 eV, but the Fermi level lies 0.18 eV above it. r²SCAN puts the filled 5f levels of uranium too high and the empty ones too low, which can close a gap, and then makes its magnetic order and spin polarisation unreliable.", "Spin–orbit coupling takes the ground state's density of states at the Fermi level from 0.29 to 0.36 per eV per atom."]}}